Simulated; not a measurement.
{"material": "amorphous SiO₂/largely crystalline HfO₂ with an oxide layer of 75% Ce and 25% Gd", "family": "dipole layers between amorphous silica and largely crystalline hafnia", "design": {"dopant": "Ce", "codopant": "Gd", "share": 25}, "added_cations_1e14_per_cm2": {"Ce": 5.44, "Gd": 1.81}, "method": "Learned potentials made this structure. NEP89 quenched the two films, and PET-MAD relaxed them, and then, with every mass set to 25 u, melted the middle of the stack at 5000 K, held it at 3200 K for 4.5 ps, cooled it to 1400 K in 9 ps and then to 100 K, and relaxed it. r²SCAN in VASP at 420 eV (PAW, Γ point, dipole correction) then relaxed it for up to 12 steps, towards 0.12 eV/Å. Atoms tagged 0 stayed where the potentials put them, and those tagged 2 moved as one body. A threshold shift is the vacuum step of a blank, which is the same stack with a layer of HfO₂, less this stack's. The learned potential is poor for open 4f shells, so it melted Y in place of Gd, and only the DFT relaxation tells the two apart. There Gd is trivalent, with its 4f electrons held in the core, so their levels are left out of the gap. Our DFT code has no PAW file of Eu, Gd or Yb with 4f in the core, so VASP calculated these cells. The undoped ones are our DFT code's.", "check_against_measurements": "This method missed its check: for six elements, differences between mean shifts were 0.32 V off, where 0.25 was allowed and predicting no change gives 0.44. That supports a large change's direction, and not its size. The other quantities are unchecked. No measured shift was compared for Ce. Measured with Gd alone, in other stacks: about −0.35 V from a cap of unknown dose, though +0.11 V without the gate's silicon overlayer (Caraveo-Frescas et al., Applied Physics Letters, 2012).", "limits": "There is no silicon channel, gate metal or fixed charge, and the layer was put at the interface by hand. The potentials have no explicit long-range electrostatics. PET-MAD's energies favour large dipoles more than r²SCAN's do, so it probably exaggerates differences between layers. The slab's free faces can set its gap. The melt's height is fixed by an assumed volume for each oxide, which the added thickness mostly repeats.", "note": "This is one small glass. Its step scatters from glass to glass by 0.6 to 1.2 V, depending on the layer, so only the mean of many is a prediction. A state's shares are of its weight inside VASP's PAW spheres, and another division would give other shares.", "zero_of_the_shifts": "The blank only adds HfO₂ to HfO₂, which should shift nothing, yet its vacuum step lies 0.26 ± 0.05 V from that of the stack with no layer, for an unknown cause. So the zero of these shifts is unsure by about that much, and those from the blank were mostly more negative than the measured ones.", "threshold_shift_of_all_cells_V": {"mean": -0.508, "standard_error": 0.065, "cells": 121, "mean_from_the_stack_with_no_layer": -0.233}, "r2SCAN": {"vacuum_step_hafnia_less_silica_eV": -1.102, "slab_gap_eV": 1.573, "highest_filled_state_shares": {"O": 0.83, "Si": 0.0, "Hf": 0.05, "Ce": 0.11, "Gd": 0.02}, "lowest_empty_state_shares": {"O": 0.01, "Si": 0.0, "Hf": 0.0, "Ce": 0.99, "Gd": 0.0}, "threshold_shift_V": -0.326, "largest_force_left_eV_per_angstrom": 0.072, "dopants": {"Ce": {"effective_coordination_number": 5.04, "oxygen_bond_angstrom": 2.234, "share_of_its_oxygens_on_Si": 0.26, "share_of_its_oxygens_on_Hf": 0.74}, "Gd": {"effective_coordination_number": 5.2, "oxygen_bond_angstrom": 2.294, "share_of_its_oxygens_on_Si": 0.22, "share_of_its_oxygens_on_Hf": 0.56}}, "Si_O_Si_bridges": 41, "oxygens_on_one_Si": 15, "O_O_bonds": 0}, "structure_from_the_learned_potentials": {"cell_angstrom": [10.5, 10.5, 29.0], "elements": "O Si Si Si O O O Si O O O Si Si O Si O Si Si Si O Si O O Si O O O Si Si O O O O O Si O O Si O O Si O O O O Si O O Si O O O O Si O Si O O O Si Si O O Si O O O O O O O O O O O O O O O Hf O O O Hf O O O Hf O O Hf O Hf O O O O Hf O O O Hf O O Hf O O Hf Hf Hf O O O Hf O Hf O O O O O Hf Hf Hf Hf O O O Hf Hf O O Hf O O O Hf Hf Hf O Hf O O O Ce O Ce O O O O O O Ce O O O O O O Gd Gd Ce Ce O O Ce", "tags": "00111100000110111001000110100110001110100111110011010100111110001101111012212111111212121221211121122221122121122121221212122111122212221121222111111111111111111111111", "positions_angstrom": [[3.377, 3.662, 5.704], [4.443, 4.417, 6.688], [7.432, 6.939, 8.643], [1.531, 0.82, 13.682], [6.201, 7.756, 12.234], [0.751, 7.622, 9.687], [4.053, 10.207, 8.152], [3.452, 9.07, 7.15], [10.32, 10.194, 5.517], [0.429, 7.787, 6.801], [9.6, 4.135, 7.015], [4.813, 8.426, 11.604], [5.099, 0.227, 9.261], [0.727, 4.237, 5.06], [8.61, 5.678, 18.985], [4.857, 1.808, 9.661], [0.94, 6.6, 10.956], [1.226, 7.245, 8.149], [0.24, 4.218, 8.134], [3.766, 5.706, 12.954], [5.361, 7.169, 6.632], [0.87, 9.965, 7.972], [9.397, 2.346, 5.027], [7.846, 9.646, 9.232], [0.768, 1.196, 9.863], [4.699, 8.564, 6.245], [5.906, 2.598, 12.413], [9.644, 3.925, 5.428], [10.428, 0.563, 8.647], [4.016, 9.13, 12.779], [9.081, 0.125, 9.318], [4.219, 6.012, 6.565], [7.773, 5.666, 7.66], [6.551, 6.678, 5.64], [1.454, 2.137, 10.959], [0.884, 2.046, 14.562], [10.002, 3.738, 9.463], [0.819, 9.331, 6.472], [8.61, 3.53, 16.338], [2.749, 7.837, 7.987], [1.814, 3.294, 5.907], [8.24, 8.339, 8.333], [2.127, 1.317, 12.197], [7.602, 9.223, 10.753], [7.209, 6.691, 18.344], [3.732, 5.723, 11.351], [6.019, 4.172, 6.295], [0.948, 5.666, 8.245], [7.287, 3.342, 12.839], [8.265, 3.739, 11.541], [9.992, 1.498, 7.394], [2.201, 5.588, 10.775], [1.41, 1.772, 5.496], [4.089, 3.289, 9.67], [2.364, 9.515, 6.021], [7.235, 5.285, 6.15], [4.187, 7.197, 10.768], [2.602, 2.921, 10.171], [1.22, 7.392, 12.324], [9.745, 4.074, 11.038], [7.697, 7.799, 11.532], [4.112, 3.984, 8.212], [5.928, 7.349, 8.16], [10.37, 1.303, 5.813], [7.635, 6.696, 10.245], [0.416, 3.14, 11.728], [1.483, 3.366, 7.505], [6.584, 10.496, 8.672], [4.975, 9.816, 10.628], [10.158, 5.625, 11.229], [4.58, 4.483, 10.663], [8.346, 4.826, 5.034], [1.674, 9.141, 20.066], [3.388, 5.339, 22.156], [10.386, 0.088, 22.153], [0.076, 1.593, 18.265], [6.886, 7.866, 21.966], [5.074, 3.953, 19.776], [1.714, 8.33, 15.063], [3.393, 7.956, 19.751], [5.238, 6.725, 20.26], [1.638, 1.403, 20.317], [2.99, 0.504, 14.386], [10.387, 3.865, 23.542], [4.689, 8.081, 15.484], [8.636, 2.571, 23.913], [7.279, 7.176, 15.132], [1.637, 1.201, 22.435], [4.874, 0.153, 16.408], [5.136, 7.823, 23.921], [3.388, 3.863, 23.538], [3.14, 3.666, 14.701], [5.139, 1.2, 22.436], [8.632, 1.764, 20.232], [1.553, 6.684, 20.173], [3.276, 3.853, 17.948], [3.386, 2.612, 21.952], [0.174, 8.195, 13.747], [1.697, 3.923, 19.959], [1.641, 5.011, 23.972], [3.387, 0.085, 22.15], [8.637, 6.457, 22.453], [1.636, 2.571, 23.906], [6.803, 9.376, 17.96], [9.333, 2.173, 15.142], [8.637, 10.268, 23.97], [10.388, 5.341, 22.16], [6.857, 8.124, 19.778], [10.386, 9.12, 23.548], [1.622, 0.096, 18.612], [10.472, 9.416, 18.218], [5.137, 2.57, 23.908], [10.38, 2.616, 21.954], [3.171, 9.362, 15.863], [5.138, 5.01, 23.971], [10.355, 8.073, 19.775], [10.378, 7.868, 21.967], [8.634, 7.824, 23.928], [3.55, 6.5, 18.325], [6.886, 2.614, 21.953], [9.799, 4.453, 19.132], [8.636, 1.204, 22.438], [6.762, 2.737, 19.862], [5.139, 6.452, 22.449], [6.888, 3.863, 23.541], [5.09, 9.212, 19.873], [3.24, 9.216, 18.023], [10.292, 6.532, 14.854], [5.13, 0.164, 18.409], [3.387, 9.119, 23.545], [6.889, 5.339, 22.158], [1.638, 10.266, 23.966], [10.487, 2.759, 19.888], [5.136, 10.266, 23.967], [1.634, 7.824, 23.92], [8.639, 5.012, 23.973], [5.406, 5.459, 18.391], [3.398, 2.812, 19.807], [6.887, 9.118, 23.547], [1.864, 0.417, 16.613], [1.637, 6.454, 22.45], [6.888, 0.086, 22.153], [3.385, 7.864, 21.964], [8.627, 6.598, 20.382], [8.439, 5.468, 15.436], [6.704, 1.514, 18.297], [1.549, 5.342, 18.262], [0.4, 10.21, 13.508], [3.392, 1.348, 18.422], [7.004, 4.691, 13.732], [8.119, 2.212, 13.667], [1.191, 4.305, 16.38], [9.834, 6.668, 18.241], [4.81, 0.774, 12.825], [8.896, 7.818, 12.58], [8.594, 9.188, 19.973], [6.242, 10.472, 13.809], [9.892, 4.114, 14.171], [7.391, 4.482, 19.047], [5.118, 1.447, 20.317], [5.275, 6.116, 14.573], [6.559, 9.273, 15.613], [2.769, 2.406, 16.273], [1.295, 4.781, 14.223], [5.625, 5.15, 16.493], [8.603, 0.437, 16.055], [8.682, 0.254, 18.182]]}, "structure_after_r2SCAN": {"cell_angstrom": [10.5, 10.5, 29.0], "elements": "O Si Si Si O O O Si O O O Si Si O Si O Si Si Si O Si O O Si O O O Si Si O O O O O Si O O Si O O Si O O O O Si O O Si O O O O Si O Si O O O Si Si O O Si O O O O O O O O O O O O O O O Hf O O O Hf O O O Hf O O Hf O Hf O O O O Hf O O O Hf O O Hf O O Hf Hf Hf O O O Hf O Hf O O O O O Hf Hf Hf Hf O O O Hf Hf O O Hf O O O Hf Hf Hf O Hf O O O Ce O Ce O O O O O O Ce O O O O O O Gd Gd Ce Ce O O Ce", "tags": "00111100000110111001000110100110001110100111110011010100111110001101111012212111111212121221211121122221122121122121221212122111122212221121222111111111111111111111111", "positions_angstrom": [[3.377, 3.662, 5.704], [4.443, 4.417, 6.688], [7.424, 6.922, 8.654], [1.448, 0.731, 13.624], [6.166, 7.769, 12.257], [0.721, 7.628, 9.671], [4.053, 10.207, 8.152], [3.452, 9.07, 7.15], [10.32, 10.194, 5.517], [0.429, 7.787, 6.801], [9.6, 4.135, 7.015], [4.781, 8.453, 11.606], [5.112, 0.224, 9.25], [0.727, 4.237, 5.06], [8.577, 5.614, 18.807], [4.892, 1.811, 9.618], [0.938, 6.603, 10.927], [1.226, 7.245, 8.149], [0.24, 4.218, 8.134], [3.702, 5.669, 12.916], [5.361, 7.169, 6.632], [0.87, 9.965, 7.972], [9.397, 2.346, 5.027], [7.866, 9.624, 9.255], [0.773, 1.243, 9.822], [4.699, 8.564, 6.245], [5.862, 2.624, 12.292], [9.644, 3.925, 5.428], [10.428, 0.563, 8.647], [3.94, 9.136, 12.76], [9.097, 0.106, 9.338], [4.219, 6.012, 6.565], [7.773, 5.666, 7.66], [6.551, 6.678, 5.64], [1.47, 2.131, 10.938], [0.798, 1.96, 14.485], [10.004, 3.739, 9.462], [0.819, 9.331, 6.472], [8.617, 3.489, 16.254], [2.749, 7.837, 7.987], [1.814, 3.294, 5.907], [8.257, 8.311, 8.364], [2.054, 1.226, 12.15], [7.614, 9.194, 10.774], [7.166, 6.627, 18.194], [3.722, 5.731, 11.312], [6.019, 4.172, 6.295], [0.948, 5.666, 8.245], [7.252, 3.315, 12.762], [8.271, 3.7, 11.496], [9.992, 1.498, 7.394], [2.194, 5.585, 10.729], [1.41, 1.772, 5.496], [4.134, 3.292, 9.668], [2.364, 9.515, 6.021], [7.235, 5.285, 6.15], [4.186, 7.21, 10.762], [2.674, 2.895, 10.23], [1.247, 7.418, 12.269], [9.749, 4.073, 11.03], [7.668, 7.767, 11.552], [4.112, 3.984, 8.212], [5.928, 7.349, 8.16], [10.37, 1.303, 5.813], [7.59, 6.669, 10.264], [0.464, 3.169, 11.71], [1.483, 3.366, 7.505], [6.599, 10.459, 8.686], [4.96, 9.836, 10.628], [10.166, 5.621, 11.241], [4.606, 4.519, 10.631], [8.346, 4.826, 5.034], [1.642, 9.078, 19.916], [3.358, 5.289, 21.968], [10.357, 0.038, 21.965], [0.043, 1.522, 18.119], [6.856, 7.816, 21.778], [5.052, 3.885, 19.622], [1.672, 8.322, 15.03], [3.358, 7.907, 19.59], [5.208, 6.671, 20.085], [1.596, 1.351, 20.156], [2.912, 0.422, 14.311], [10.358, 3.815, 23.354], [4.708, 8.09, 15.401], [8.606, 2.521, 23.725], [7.335, 7.17, 15.064], [1.607, 1.152, 22.248], [4.795, 0.204, 16.277], [5.106, 7.774, 23.733], [3.358, 3.814, 23.35], [3.122, 3.334, 14.352], [5.109, 1.151, 22.248], [8.601, 1.72, 20.054], [1.515, 6.626, 19.978], [3.267, 3.789, 17.818], [3.356, 2.562, 21.764], [0.183, 8.121, 13.706], [1.656, 3.859, 19.772], [1.611, 4.961, 23.784], [3.357, 0.036, 21.962], [8.607, 6.407, 22.265], [1.606, 2.521, 23.718], [6.751, 9.339, 17.839], [9.271, 2.134, 15.044], [8.608, 10.218, 23.782], [10.358, 5.291, 21.972], [6.812, 8.066, 19.611], [10.356, 9.071, 23.36], [1.585, 0.039, 18.474], [10.451, 9.346, 18.077], [5.107, 2.52, 23.72], [10.35, 2.566, 21.766], [3.171, 9.321, 15.753], [5.108, 4.96, 23.783], [10.332, 7.999, 19.605], [10.348, 7.818, 21.779], [8.604, 7.775, 23.74], [3.514, 6.445, 18.181], [6.856, 2.564, 21.765], [9.777, 4.395, 18.953], [8.607, 1.154, 22.25], [6.736, 2.683, 19.692], [5.109, 6.403, 22.261], [6.859, 3.813, 23.353], [5.049, 9.152, 19.73], [3.22, 9.169, 17.889], [10.442, 6.368, 14.696], [5.096, 0.12, 18.286], [3.357, 9.069, 23.357], [6.859, 5.289, 21.97], [1.608, 10.216, 23.778], [10.454, 2.705, 19.717], [5.106, 10.216, 23.779], [1.604, 7.775, 23.732], [8.609, 4.962, 23.786], [5.357, 5.398, 18.266], [3.366, 2.76, 19.651], [6.857, 9.069, 23.359], [1.847, 0.377, 16.501], [1.607, 6.404, 22.262], [6.858, 0.036, 21.965], [3.355, 7.814, 21.776], [8.617, 6.529, 20.205], [8.525, 5.435, 15.273], [6.664, 1.458, 18.142], [1.524, 5.271, 18.08], [0.318, 10.125, 13.433], [3.357, 1.282, 18.307], [7.004, 4.678, 13.643], [8.02, 2.156, 13.605], [1.32, 4.211, 16.138], [9.801, 6.599, 18.044], [4.716, 0.833, 12.772], [8.869, 7.739, 12.604], [8.563, 9.102, 19.799], [6.2, 10.494, 13.655], [9.817, 4.012, 14.025], [7.362, 4.417, 18.882], [5.099, 1.389, 20.146], [5.311, 6.136, 14.472], [6.593, 9.295, 15.458], [2.864, 2.296, 16.126], [1.315, 4.573, 13.995], [5.522, 5.093, 16.37], [8.558, 0.391, 15.935], [8.65, 0.186, 18.071]]}, "run_times": ["melt and quench of 2 cells with the learned potential PET-MAD, 64 runs (167 atoms): 2,707 to 6,148 s each on 4 vCPUs (AMD EPYC, Intel Xeon).", "r²SCAN relaxation in VASP, 127 runs (167 atoms): 1,610 to 22,745 s each on 16 vCPUs (AMD EPYC, Intel Xeon).", "HSE06 single point in VASP, 4 runs (167 atoms): 1,684 to 2,945 s each on 16 vCPUs (AMD EPYC, Intel Xeon).", "r²SCAN relaxation in VASP, with no result as it passed its time limit: 24,004 s on 16 vCPUs (Intel Xeon)."]}